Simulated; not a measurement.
{"formula": "Lu3TaO7", "space_group": "C222_1", "property": "shifts of the vibrations at Γ with pressure", "method": {"name": "harmonic modes at Γ, from force constants by perturbation theory in r²SCAN, in cells with 2% less and more volume, with the shape and atoms relaxed", "program": "The DFT code, with our own scripts for the modes and their slopes", "known_error": "In our tests on 14 insulators without moments, half of 62 measured slopes, all under 10 cm⁻¹ per GPa, were met within 0.4, and nine in ten within 1.1."}, "notes": ["A Grüneisen parameter is −d ln ν/d ln V, and a slope is that times the frequency over the bulk modulus, both at zero pressure and 0 K.", "In our tests, two codes' Grüneisen parameters differed by up to 0.15 for lines above 170 cm⁻¹, and mostly by up to 0.4 for those from 90 to 150, and none under 90 was compared. For a line near 90 cm⁻¹ that pressure softens fast, they were −5.9 and −4.4.", "Polar modes are taken at their transverse frequencies.", "Wavevectors q are in the reciprocal axes of the conventional cell. After ≡ comes the shortest equivalent one.", "The values leave out spin–orbit coupling.", "The remaining notes are on the crystal's structure and ground state.", "In a wide-gap oxide of Ti, V, Nb, Ta, Mo or W, the gap in r²SCAN is typically 0 to 15% below the measured edge of absorption, by our tests.", "With spin–orbit coupling a gap in r²SCAN is usually too narrow, so it needn't be nearer the real one than the gap without."], "caution": "Some of these results are doubtful; see the notes after them.", "structure": {"cell": {"a": 7.437, "b": 10.325, "c": 7.306}, "sites": [["Lu", "4a", 0.0393, 0, 0], ["Lu", "8c", 0.2321, 0.2675, 0.7595], ["Ta", "4a", 0.5028, 0, 0], ["O", "4b", 0, 0.1291, 0.25], ["O", "4b", 0, 0.5727, 0.25], ["O", "4b", 0, 0.8596, 0.25], ["O", "8c", 0.1794, 0.3698, 0.0477], ["O", "8c", 0.2075, 0.3763, 0.475]], "relaxed_in": "r²SCAN", "starting_structure": "a calculated one from the Materials Project"}, "values": {"highest_mode_slope_cm-1_per_GPa": 3.7, "highest_mode_gruneisen_parameter": 0.63, "least_gruneisen_parameter_of_modes_from_50_cm-1": -2.5, "modes": [{"frequency_cm-1": 66, "symmetry": "B1", "allowed_in": "Raman and infrared", "gruneisen_parameter": 0.3, "slope_cm-1_per_GPa": 0.1, "kinetic_energy_and_motion": "Lu 83%"}, {"frequency_cm-1": 79, "symmetry": "B2", "allowed_in": "Raman and infrared", "gruneisen_parameter": -0.1, "slope_cm-1_per_GPa": -0.1, "kinetic_energy_and_motion": "Lu 72%, Ta 21%"}, {"frequency_cm-1": 83, "symmetry": "A", "allowed_in": "Raman", "gruneisen_parameter": -1.3, "slope_cm-1_per_GPa": -0.7, "kinetic_energy_and_motion": "Lu 91%"}, {"frequency_cm-1": 87, "symmetry": "B3", "allowed_in": "Raman and infrared", "gruneisen_parameter": -0.1, "slope_cm-1_per_GPa": -0.1, "kinetic_energy_and_motion": "Lu 87%"}, {"frequency_cm-1": 89, "symmetry": "B1", "allowed_in": "Raman and infrared", "gruneisen_parameter": -2.5, "slope_cm-1_per_GPa": -1.4, "kinetic_energy_and_motion": "Ta 52%, Lu 28%, O 20%"}, {"frequency_cm-1": 94, "symmetry": "A", "allowed_in": "Raman", "gruneisen_parameter": -2.0, "slope_cm-1_per_GPa": -1.2, "kinetic_energy_and_motion": "Lu 78%, Ta 20%"}, {"frequency_cm-1": 99, "symmetry": "B1", "allowed_in": "Raman and infrared", "gruneisen_parameter": 1.7, "slope_cm-1_per_GPa": 1.1, "kinetic_energy_and_motion": "Lu 93%"}, {"frequency_cm-1": 114, "symmetry": "B1", "allowed_in": "Raman and infrared", "gruneisen_parameter": 1.9, "slope_cm-1_per_GPa": 1.4, "kinetic_energy_and_motion": "Lu 80%, O 19%"}, {"frequency_cm-1": 116, "symmetry": "B3", "allowed_in": "Raman and infrared", "gruneisen_parameter": -0.7, "slope_cm-1_per_GPa": -0.5, "kinetic_energy_and_motion": "Lu 89%"}, {"frequency_cm-1": 120, "symmetry": "B2", "allowed_in": "Raman and infrared", "gruneisen_parameter": -0.2, "slope_cm-1_per_GPa": -0.1, "kinetic_energy_and_motion": "Lu 57%, O 39%"}, {"frequency_cm-1": 124, "symmetry": "B1", "allowed_in": "Raman and infrared", "gruneisen_parameter": 1.0, "slope_cm-1_per_GPa": 0.8, "kinetic_energy_and_motion": "Lu 84%"}, {"frequency_cm-1": 130, "symmetry": "A", "allowed_in": "Raman", "gruneisen_parameter": 1.7, "slope_cm-1_per_GPa": 1.5, "kinetic_energy_and_motion": "Lu 97%"}, {"frequency_cm-1": 134, "symmetry": "B1", "allowed_in": "Raman and infrared", "gruneisen_parameter": 0.7, "slope_cm-1_per_GPa": 0.6, "kinetic_energy_and_motion": "Ta 37%, O 31%, Lu 31%"}, {"frequency_cm-1": 150, "symmetry": "A", "allowed_in": "Raman", "gruneisen_parameter": 0.0, "slope_cm-1_per_GPa": 0.0, "kinetic_energy_and_motion": "Ta 52%, Lu 25%, O 22%"}, {"frequency_cm-1": 151, "symmetry": "B2", "allowed_in": "Raman and infrared", "gruneisen_parameter": 2.0, "slope_cm-1_per_GPa": 2.0, "kinetic_energy_and_motion": "Lu 93%"}, {"frequency_cm-1": 152, "symmetry": "B1", "allowed_in": "Raman and infrared", "gruneisen_parameter": 0.4, "slope_cm-1_per_GPa": 0.4, "kinetic_energy_and_motion": "Ta 49%, O 35%, Lu 16%"}, {"frequency_cm-1": 160, "symmetry": "B3", "allowed_in": "Raman and infrared", "gruneisen_parameter": 1.8, "slope_cm-1_per_GPa": 1.9, "kinetic_energy_and_motion": "Lu 90%"}, {"frequency_cm-1": 169, "symmetry": "A", "allowed_in": "Raman", "gruneisen_parameter": 1.6, "slope_cm-1_per_GPa": 1.7, "kinetic_energy_and_motion": "Lu 96%"}, {"frequency_cm-1": 172, "symmetry": "B2", "allowed_in": "Raman and infrared", "gruneisen_parameter": 0.83, "slope_cm-1_per_GPa": 0.9, "kinetic_energy_and_motion": "Lu 72%, O 26%"}, {"frequency_cm-1": 172, "symmetry": "B3", "allowed_in": "Raman and infrared", "gruneisen_parameter": 0.12, "slope_cm-1_per_GPa": 0.1, "kinetic_energy_and_motion": "Lu 45%, O 29%, Ta 26%"}, {"frequency_cm-1": 195, "symmetry": "B2", "allowed_in": "Raman and infrared", "gruneisen_parameter": 1.99, "slope_cm-1_per_GPa": 2.5, "kinetic_energy_and_motion": "Lu 51%, Ta 28%, O 21%"}, {"frequency_cm-1": 200, "symmetry": "B2", "allowed_in": "Raman and infrared", "gruneisen_parameter": 0.42, "slope_cm-1_per_GPa": 0.5, "kinetic_energy_and_motion": "Ta 67%, O 25%"}, {"frequency_cm-1": 217, "symmetry": "B2", "allowed_in": "Raman and infrared", "gruneisen_parameter": 0.94, "slope_cm-1_per_GPa": 1.3, "kinetic_energy_and_motion": "Lu 65%, O 25%"}, {"frequency_cm-1": 231, "symmetry": "B1", "allowed_in": "Raman and infrared", "gruneisen_parameter": 2.73, "slope_cm-1_per_GPa": 4.1, "kinetic_energy_and_motion": "O 87%"}, {"frequency_cm-1": 247, "symmetry": "B1", "allowed_in": "Raman and infrared", "gruneisen_parameter": 1.84, "slope_cm-1_per_GPa": 2.9, "kinetic_energy_and_motion": "O 92%"}, {"frequency_cm-1": 251, "symmetry": "B3", "allowed_in": "Raman and infrared", "gruneisen_parameter": 2.22, "slope_cm-1_per_GPa": 3.6, "kinetic_energy_and_motion": "O 90%"}, {"frequency_cm-1": 267, "symmetry": "A", "allowed_in": "Raman", "gruneisen_parameter": 1.9, "slope_cm-1_per_GPa": 3.2, "kinetic_energy_and_motion": "O 86%"}, {"frequency_cm-1": 287, "symmetry": "B2", "allowed_in": "Raman and infrared", "gruneisen_parameter": 2.0, "slope_cm-1_per_GPa": 3.7, "kinetic_energy_and_motion": "O 88%"}, {"frequency_cm-1": 287, "symmetry": "B1", "allowed_in": "Raman and infrared", "gruneisen_parameter": 0.97, "slope_cm-1_per_GPa": 1.8, "kinetic_energy_and_motion": "O 98%"}, {"frequency_cm-1": 294, "symmetry": "B2", "allowed_in": "Raman and infrared", "gruneisen_parameter": 0.16, "slope_cm-1_per_GPa": 0.3, "kinetic_energy_and_motion": "O 90%"}, {"frequency_cm-1": 298, "symmetry": "B3", "allowed_in": "Raman and infrared", "gruneisen_parameter": 0.64, "slope_cm-1_per_GPa": 1.2, "kinetic_energy_and_motion": "O 89%"}, {"frequency_cm-1": 307, "symmetry": "B3", "allowed_in": "Raman and infrared", "gruneisen_parameter": 2.31, "slope_cm-1_per_GPa": 4.5, "kinetic_energy_and_motion": "O 86%"}, {"frequency_cm-1": 309, "symmetry": "B1", "allowed_in": "Raman and infrared", "gruneisen_parameter": 0.96, "slope_cm-1_per_GPa": 1.9, "kinetic_energy_and_motion": "O 95%"}, {"frequency_cm-1": 311, "symmetry": "A", "allowed_in": "Raman", "gruneisen_parameter": 1.19, "slope_cm-1_per_GPa": 2.4, "kinetic_energy_and_motion": "O 87%"}, {"frequency_cm-1": 320, "symmetry": "A", "allowed_in": "Raman", "gruneisen_parameter": 1.29, "slope_cm-1_per_GPa": 2.6, "kinetic_energy_and_motion": "O 95%"}, {"frequency_cm-1": 330, "symmetry": "A", "allowed_in": "Raman", "gruneisen_parameter": 1.46, "slope_cm-1_per_GPa": 3.1, "kinetic_energy_and_motion": "O 97%"}, {"frequency_cm-1": 339, "symmetry": "B3", "allowed_in": "Raman and infrared", "gruneisen_parameter": 1.97, "slope_cm-1_per_GPa": 4.3, "kinetic_energy_and_motion": "O 93%"}, {"frequency_cm-1": 358, "symmetry": "B3", "allowed_in": "Raman and infrared", "gruneisen_parameter": 1.4, "slope_cm-1_per_GPa": 3.2, "kinetic_energy_and_motion": "O 100%"}, {"frequency_cm-1": 368, "symmetry": "B1", "allowed_in": "Raman and infrared", "gruneisen_parameter": 1.16, "slope_cm-1_per_GPa": 2.8, "kinetic_energy_and_motion": "O 97%"}, {"frequency_cm-1": 381, "symmetry": "B2", "allowed_in": "Raman and infrared", "gruneisen_parameter": 1.2, "slope_cm-1_per_GPa": 2.9, "kinetic_energy_and_motion": "O 95%"}, {"frequency_cm-1": 395, "symmetry": "B2", "allowed_in": "Raman and infrared", "gruneisen_parameter": 1.26, "slope_cm-1_per_GPa": 3.2, "kinetic_energy_and_motion": "O 75%, Ta 23%"}, {"frequency_cm-1": 399, "symmetry": "B3", "allowed_in": "Raman and infrared", "gruneisen_parameter": 1.3, "slope_cm-1_per_GPa": 3.3, "kinetic_energy_and_motion": "O 97%"}, {"frequency_cm-1": 401, "symmetry": "B1", "allowed_in": "Raman and infrared", "gruneisen_parameter": 2.14, "slope_cm-1_per_GPa": 5.5, "kinetic_energy_and_motion": "O 99%"}, {"frequency_cm-1": 413, "symmetry": "B2", "allowed_in": "Raman and infrared", "gruneisen_parameter": 0.42, "slope_cm-1_per_GPa": 1.1, "kinetic_energy_and_motion": "O 97%"}, {"frequency_cm-1": 435, "symmetry": "B3", "allowed_in": "Raman and infrared", "gruneisen_parameter": 1.51, "slope_cm-1_per_GPa": 4.2, "kinetic_energy_and_motion": "O 95%"}, {"frequency_cm-1": 436, "symmetry": "A", "allowed_in": "Raman", "gruneisen_parameter": 0.45, "slope_cm-1_per_GPa": 1.3, "kinetic_energy_and_motion": "O 99%"}, {"frequency_cm-1": 464, "symmetry": "A", "allowed_in": "Raman", "gruneisen_parameter": 0.87, "slope_cm-1_per_GPa": 2.6, "kinetic_energy_and_motion": "O 100%"}, {"frequency_cm-1": 480, "symmetry": "B2", "allowed_in": "Raman and infrared", "gruneisen_parameter": 1.26, "slope_cm-1_per_GPa": 3.9, "kinetic_energy_and_motion": "O 97%"}, {"frequency_cm-1": 481, "symmetry": "B1", "allowed_in": "Raman and infrared", "gruneisen_parameter": 1.63, "slope_cm-1_per_GPa": 5.0, "kinetic_energy_and_motion": "O 99%"}, {"frequency_cm-1": 489, "symmetry": "B1", "allowed_in": "Raman and infrared", "gruneisen_parameter": 1.44, "slope_cm-1_per_GPa": 4.5, "kinetic_energy_and_motion": "O 100%"}, {"frequency_cm-1": 493, "symmetry": "B3", "allowed_in": "Raman and infrared", "gruneisen_parameter": 1.4, "slope_cm-1_per_GPa": 4.4, "kinetic_energy_and_motion": "O 99%"}, {"frequency_cm-1": 524, "symmetry": "B3", "allowed_in": "Raman and infrared", "gruneisen_parameter": 0.6, "slope_cm-1_per_GPa": 2.0, "kinetic_energy_and_motion": "O 99%"}, {"frequency_cm-1": 536, "symmetry": "B1", "allowed_in": "Raman and infrared", "gruneisen_parameter": 1.3, "slope_cm-1_per_GPa": 4.5, "kinetic_energy_and_motion": "O 97%; stretches Ta–O"}, {"frequency_cm-1": 545, "symmetry": "A", "allowed_in": "Raman", "gruneisen_parameter": 0.95, "slope_cm-1_per_GPa": 3.3, "kinetic_energy_and_motion": "O 100%"}, {"frequency_cm-1": 580, "symmetry": "A", "allowed_in": "Raman", "gruneisen_parameter": 1.36, "slope_cm-1_per_GPa": 5.1, "kinetic_energy_and_motion": "O 98%; stretches Ta–O"}, {"frequency_cm-1": 591, "symmetry": "B2", "allowed_in": "Raman and infrared", "gruneisen_parameter": 1.33, "slope_cm-1_per_GPa": 5.1, "kinetic_energy_and_motion": "O 97%; stretches Ta–O"}, {"frequency_cm-1": 633, "symmetry": "B3", "allowed_in": "Raman and infrared", "gruneisen_parameter": 1.32, "slope_cm-1_per_GPa": 5.3, "kinetic_energy_and_motion": "O 99%; stretches Ta–O"}, {"frequency_cm-1": 691, "symmetry": "B2", "allowed_in": "Raman and infrared", "gruneisen_parameter": 0.76, "slope_cm-1_per_GPa": 3.4, "kinetic_energy_and_motion": "O 98%; stretches Ta–O"}, {"frequency_cm-1": 697, "symmetry": "B1", "allowed_in": "Raman and infrared", "gruneisen_parameter": 1.09, "slope_cm-1_per_GPa": 4.9, "kinetic_energy_and_motion": "O 99%; stretches Ta–O"}, {"frequency_cm-1": 710, "symmetry": "B3", "allowed_in": "Raman and infrared", "gruneisen_parameter": 0.95, "slope_cm-1_per_GPa": 4.3, "kinetic_energy_and_motion": "O 99%; stretches Ta–O"}, {"frequency_cm-1": 738, "symmetry": "B1", "allowed_in": "Raman and infrared", "gruneisen_parameter": 0.78, "slope_cm-1_per_GPa": 3.7, "kinetic_energy_and_motion": "O 99%; stretches Ta–O"}, {"frequency_cm-1": 813, "symmetry": "A", "allowed_in": "Raman", "gruneisen_parameter": 0.71, "slope_cm-1_per_GPa": 3.7, "kinetic_energy_and_motion": "O 100%; stretches Ta–O"}, {"frequency_cm-1": 912, "symmetry": "B3", "allowed_in": "Raman and infrared", "gruneisen_parameter": 0.63, "slope_cm-1_per_GPa": 3.7, "kinetic_energy_and_motion": "O 100%; stretches Ta–O"}], "bulk_modulus_GPa": 156, "percent_change_of_axes_for_1_percent_of_volume": {"a": 0.53, "b": 0.28, "c": 0.19}}, "ground_state": {"method": "r²SCAN", "program": "dft", "energy_above_hull_meV_per_atom": 14, "magnetic_order": "none"}, "notes_on_the_results": {"notes": ["Its harmonic spectrum, by frozen waves, has a mode of 12i cm⁻¹ at the zone-boundary point q = (1, 0, 0) ≡ (0, 1, 0), so the crystal may distort at 0 K, and all of this is for the undistorted structure.", "The remaining notes are on the crystal's structure and ground state.", "Another structure of this formula, one built by analogy with a form of Er₃TaO₇, in space group P-1, lies 6 meV per atom below the crystal."]}, "run_times": {"this_property": ["r²SCAN relaxation in a fixed cell, 6 runs (22 atoms, 144 k-points): from 22 s (1 step) to 54 s (5 steps) on 16 vCPUs (AMD EPYC), summing to 3.9 min.", "r²SCAN DFPT Γ-point phonons with their ground state, 3 runs (22 atoms, 36 k-points): 65 s to 1.8 min each on 16 vCPUs (AMD EPYC), summing to 4.2 min.", "Together these used 2.2 vCPU-hours."]}}